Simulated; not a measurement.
{"formula": "Cs2LiNd(BO3)2", "space_group": "Pbcm", "property": "effective masses", "method": {"name": "r²SCAN without spin–orbit coupling or phonons, as the bare bands' conductivity masses, averaged over each edge's carriers at 300 K", "program": "Our DFT code and BoltzTraP2 26.3.1"}, "notes": ["A carrier's mass is the harmonic mean over directions.", "The distance to the next band is the least at one k-point, among the states within 0.1 eV of the edge.", "Real 4f levels, which are left out, can lie within the gap, and then take the place of a band edge.", "The remaining notes are on the crystal's structure and ground state.", "Nd is calculated as trivalent, with its 4f electrons held in the core, so their moment and levels are left out. Its PAW file is pslibrary's, regenerated with an added f projector that was set by agreement with VASP.", "The gap in r²SCAN is usually too narrow, but the 4f levels that are left out, above all Pr's and Tb's, can really lie inside a wide gap, and make the real one narrower still."], "caution": "Some of these results are doubtful; see the notes after them.", "values": {"electron_mass_mₑ": 1.5, "electron_masses_by_direction_mₑ": {"along c": 0.97, "along b": 1.2, "along a": 5.4}, "electron_density_of_states_mass_mₑ": 1.9, "effective_density_of_conduction_states_at_300_K_per_cm3": 6.6e+19, "conduction_bottom_at": "Γ", "distance_to_the_next_conduction_band_eV": 0.05, "hole_mass_mₑ": 5.3, "hole_masses_by_direction_mₑ": {"along a": 3.0, "along b": 6.6, "along c": 12}, "hole_density_of_states_mass_mₑ": 6.0, "effective_density_of_valence_states_at_300_K_per_cm3": 3.7e+20, "valence_top_at": "Γ", "distance_to_the_next_valence_band_eV": 0.0}, "structure": {"cell": {"a": 7.223, "b": 9.976, "c": 10.338}, "sites": [["Cs", "8e", 0.2243, 0.0771, 0.0531], ["Li", "4d", 0.0519, 0.3381, 0.25], ["Nd", "4d", 0.3585, 0.7254, 0.25], ["B", "4c", 0.8084, 0.25, 0], ["B", "4d", 0.343, 0.4316, 0.25], ["O", "4c", 0.6158, 0.25, 0], ["O", "4d", 0.1892, 0.5134, 0.25], ["O", "4d", 0.3201, 0.294, 0.25], ["O", "4d", 0.4834, 0.9883, 0.25], ["O", "8e", 0.1018, 0.7118, 0.6112]], "relaxed_in": "r²SCAN", "starting_structure": "a measured one from the Crystallography Open Database"}, "ground_state": {"method": "r²SCAN", "program": "our DFT code", "energy_above_hull_meV_per_atom": 0, "magnetic_order_without_4f_moments": "none"}, "notes_on_the_results": {"on_the_method": {"known_error": "We have no test on bands as narrow as its holes', whose masses depend strongly on the functional, and whose real carriers often hop as small polarons."}}, "run_times": {"this_property": ["Our DFT code, r²SCAN single point with band energies, 6 runs (48 atoms, 16 k-points): from 17 s (bands at 4 k-points) to 1.9 min (bands at 320 k-points) on 16 vCPUs (AMD EPYC), summing to 7.2 min.", "Our DFT code, r²SCAN single point with band energies (48 atoms, 16 k-points, bands at 1 k-point): 39 s on 4 vCPUs (AMD EPYC).", "BoltzTraP2, band interpolation and Boltzmann transport (48 atoms, 14 bands, 371 irreducible k-points): 9 s on 4 vCPUs (AMD EPYC).", "Together these used 2.0 vCPU-hours."]}}